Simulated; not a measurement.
{"formula": "ScAlCO", "space_group": "P6_3mc", "property": "surface energy and band edges", "of": {"face": "(0 0 0 1)", "terminations": ["O, with Sc at 1.09 Å beneath it as cut", "Al, with C at 0.80 Å beneath it as cut"]}, "method": {"name": "r²SCAN on a slab", "program": "dft"}, "notes": ["The cut breaks 11.0 Al–O (1.80 Å) bonds per nm², for the two new faces together.", "The slab's two sides differ, so its energy and stress are their means, and any pair of numbers is in the order of the terminations.", "The slab is bare and stoichiometric. A learned potential (PET-OMat) chose its cut.", "The remaining notes are on the crystal's structure and ground state.", "The gap in r²SCAN is typically 20 to 30% too narrow, by our tests."], "caution": "Some of these results are doubtful; see the notes after them.", "structure": {"cell": {"a": 3.245, "c": 10.177}, "sites": [["Sc", "2b", "1/3", "2/3", 0], ["Al", "2a", 0, 0, 0.2167], ["C", "2b", "1/3", "2/3", 0.6381], ["O", "2a", 0, 0, 0.3932]], "relaxed_in": "r²SCAN", "starting_structure": "a calculated one from the Materials Project", "slab": {"atoms": 24, "thickness_A": 30.5, "surface_cell": {"a": 3.24, "b": 3.24, "gamma": 120.0}}}, "values": {"mean_surface_energy_J_per_m2": null, "ionisation_energy_eV": null, "electron_affinity_eV": null}, "ground_state": {"method": "r²SCAN", "program": "dft", "energy_above_hull_meV_per_atom": 0, "magnetic_order": "none"}, "notes_on_the_results": {"notes": ["As cut, the slab has an electric field inside, from a polar cut or from charge that passes between its sides, and it wasn't relaxed. Another termination of this face needn't have one. Such a field tilts a slab's levels, and makes its energy depend on its thickness. So its figures are unreliable, and none is given as a value."], "on_the_method": {"known_error": "None applies, since it gives no value."}}, "run_times": {"this_property": ["The learned potential PET-OMat, first guess at the structure, which DFT may not use (8 atoms): 11 s on 4 vCPUs (Intel Xeon).", "The learned potential PET-OMat, screening and relaxations of candidate slabs, 5 runs (at most 128 atoms): from 39 s (1 face) to 6.1 min (12 faces) on 16 vCPUs, summing to 10 min.", "r²SCAN relaxation in a fixed cell, 4 runs (cell with vacuum): from 20 s (56 atoms, 6 k-points, 5 steps) to 42 s (88 atoms, 6 k-points, 5 steps) on 16 vCPUs, summing to 2.1 min.", "r²SCAN single point, 14 runs: from 6 s (8 atoms, 126 k-points) to 1.7 min (8 atoms, 2,295 k-points) on 4 vCPUs, summing to 8.1 min.", "r²SCAN single point, 10 runs (cell with vacuum): from 21 s (24 atoms, 289 k-points) to 2.1 min (64 atoms, 85 k-points) on 16 vCPUs (AMD EPYC), summing to 11 min.", "r²SCAN single point with band energies, 2 runs (cell with vacuum): 39 s (48 atoms, 14 k-points, bands at 23 k-points) and 88 s (88 atoms, 8 k-points, bands at 18 k-points) on 16 vCPUs (AMD EPYC).", "r²SCAN single point with band energies, 2 runs (8 atoms, bands at 1 k-point): 6 s (147 k-points) and 6 s (98 k-points) on 4 vCPUs (AMD EPYC).", "HSE06 single point with band energies (8 atoms, 147 k-points, bands at 2 k-points): 14 s on 16 vCPUs (AMD EPYC).", "HSE06 single point, 2 runs (cell with vacuum): 3.9 min (32 atoms, 8 k-points) and 8.8 min (56 atoms, 6 k-points) on 16 vCPUs (AMD EPYC).", "Together these used 11 vCPU-hours.", "These runs were for 7 cuts of its faces together."]}}